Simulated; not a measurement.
{"material": "amorphous Al₀.₆Ba₀.₄O₁.₃ on Si", "family": "amorphous insulators on silicon, germanium and other cubic channels", "design": {"channel": "Si", "host": "Al", "guest": "Ba", "share": 0.4, "nitrogen": 0}, "what": "one periodic stack of amorphous Al₀.₆Ba₀.₄O₁.₃ and Si(001), with two interfaces", "formula": "Al30Ba20O81Si88", "method": "A stack is periodic, with two abrupt interfaces on Si(001), and has no native oxide, interlayer, hydrogen or fixed charge. The insulator has just enough extra anions to take the electrons of the faces' cut bonds. The insulator was melted and quenched between the faces by the learned potential PET-MAD, with every mass set to 25 u, under restraints that keep the channel whole, its back bonds free of anions, the anions apart and the film unpolarised. Then r²SCAN relaxed it for up to about eight steps at one k-point, with the channel's inner planes held, and lined up the two sides by the potentials at their atoms. The insulator's edges are medians over 6 cells of the glass alone, which PET-MAD quenched and r²SCAN relaxed. They are from PBE0 with 1/ε∞ of exact exchange, in one snapshot of PET-MAD's zero-point and 300 K vibrations. The channel's edges are HSE06's at r²SCAN's lattice, with the valence edge raised as spin–orbit coupling raises r²SCAN's. The code is our DFT code, but for the channel's lattice and spin–orbit shift and the glass's ε∞, which are VASP's.", "check_against_measurements": {"summary": "This method failed its check, against internal photoemission from one group on 12 channels and photoemission from seven groups on silicon. Between channels, a change in the insulator's conduction edge over the channel's valence edge was 0.68 eV off (root mean square), where 0.5 was allowed and predicting no change gives 0.70. A change of insulator was 0.69 eV off for electrons, against 0.64, and 0.87 for holes, against 0.92. Without silica, both were about twice as far off as predicting no change. Against internal photoemission, the conduction edges of insulators other than silica lay 0.5 eV too low on silicon, on average, and 0.5 eV too high on germanium. Barriers for holes were 0.7 eV too high on average, and Al₂O₃'s and HfO₂'s on silicon 0.9 to 2.3 eV too high. Nine of the alloy channels weren't compared, SiGe among them. The channel's gap, which the barrier for electrons subtracts, is unchecked, as are the density, the permittivity and the bonds.", "properties": {}}, "caveats": ["The potential feels no long-range field, and it sets where the ions near the interface end up, and so the interface's dipole. Melting eight pairs again in r²SCAN moved their mean barriers by up to 0.7 eV, and the standard errors leave that out.", "A stack has a gap if r²SCAN gives it over 0.3 eV at its one k-point. The others are averaged in, and the mean is unsound if they are the majority.", "By our own rule, a cell is partly crystallised if its cations' strongest Bragg peak is over half a perfect crystal's. Glassy ones have 0.15 to 0.4 of it, and some lie between.", "The hybrid's gaps of these glasses can miss those of real films by about 2 eV either way. Silica's is 9.9 eV against a measured 8.9 (Afanas'ev and Stesmans, 2000)."], "why_null": "On silicon, melts by this potential put the conduction edges of Al₂O₃, AlN and ZrO₂ 0.9 to 1.7 eV below those from internal photoemission, so such melts' barriers are left null where the cations are mostly Al or mostly Zr.", "against_photoemission": "This very pair wasn't compared. In the check's Al₂O₃ on Si, the insulator's conduction edge over the channel's valence edge is 1.37 eV below the median of 4 series of measurements (whose values span 0.6 eV), and the barrier for holes is 1.87 eV above the median of 6 series of measurements (whose values span 1.0 eV). This design may miss by another amount.", "this_stack": {"electron_barrier_ev": null, "hole_barrier_ev": null, "r2scan_gap_at_one_k_point_ev": 1.263}, "mean_of_all_stacks": {"electron_barrier_ev": null, "hole_barrier_ev": null, "percent_with_a_gap": 100.0}, "partly_crystallised": false, "strongest_bragg_peak_of_the_cations": 0.171, "mean_atom_of_the_channel_faces": {"bonds_to_insulator_anions": 2.0, "bonds_to_insulator_cations": 0.062, "bonds_along_the_face": 0.0, "share_with_under_four_bonds": 0.0}, "largest_force_left_ev_angstrom": 0.072, "quench_ps": 13.8, "structure_from_learned_potential": {"lattice_angstrom": [[10.88, 0.0, 0.0], [0.0, 10.88, 0.0], [0.0, 0.0, 33.794]], "sites_fractional": [["Si", 0.9883, 0.9846, 0.4059], ["Si", 0.2778, 0.284, 0.4053], ["Si", 0.0243, 0.5229, 0.4042], ["Si", 0.2291, 0.7281, 0.3992], ["Si", 0.5338, 0.025, 0.4007], ["Si", 0.7357, 0.2352, 0.4029], ["Si", 0.4755, 0.49, 0.3914], ["Si", 0.7816, 0.775, 0.4061], ["Si", 0.1281, 0.3777, 0.3639], ["Si", 0.3796, 0.1319, 0.3652], ["Si", 0.1227, 0.8773, 0.3629], ["Si", 0.362, 0.6258, 0.3552], ["Si", 0.627, 0.3723, 0.3611], ["Si", 0.8801, 0.1261, 0.3643], ["Si", 0.6349, 0.8746, 0.3633], ["Si", 0.8803, 0.6295, 0.3644], ["Si", 0.0025, 0.2513, 0.3235], ["Si", 0.2526, 0.0038, 0.3242], ["Si", 0.0005, 0.7517, 0.3219], ["Si", 0.2421, 0.4954, 0.319], ["Si", 0.5006, 0.2492, 0.3214], ["Si", 0.7546, 0.0021, 0.3223], ["Si", 0.5027, 0.7533, 0.3222], ["Si", 0.7533, 0.5034, 0.3234], ["Si", 0.125, 0.125, 0.2817], ["Si", 0.375, 0.375, 0.2817], ["Si", 0.125, 0.625, 0.2817], ["Si", 0.375, 0.875, 0.2817], ["Si", 0.625, 0.125, 0.2817], ["Si", 0.875, 0.375, 0.2817], ["Si", 0.625, 0.625, 0.2817], ["Si", 0.875, 0.875, 0.2817], ["Si", 0.0, 0.0, 0.2415], ["Si", 0.25, 0.25, 0.2415], ["Si", 0.0, 0.5, 0.2415], ["Si", 0.25, 0.75, 0.2415], ["Si", 0.5, 0.0, 0.2415], ["Si", 0.75, 0.25, 0.2415], ["Si", 0.5, 0.5, 0.2415], ["Si", 0.75, 0.75, 0.2415], ["Si", 0.125, 0.375, 0.2012], ["Si", 0.375, 0.125, 0.2012], ["Si", 0.125, 0.875, 0.2012], ["Si", 0.375, 0.625, 0.2012], ["Si", 0.625, 0.375, 0.2012], ["Si", 0.875, 0.125, 0.2012], ["Si", 0.625, 0.875, 0.2012], ["Si", 0.875, 0.625, 0.2012], ["Si", 0.0, 0.25, 0.161], ["Si", 0.25, 0.0, 0.161], ["Si", 0.0, 0.75, 0.161], ["Si", 0.25, 0.5, 0.161], ["Si", 0.5, 0.25, 0.161], ["Si", 0.75, 0.0, 0.161], ["Si", 0.5, 0.75, 0.161], ["Si", 0.75, 0.5, 0.161], ["Si", 0.125, 0.125, 0.1207], ["Si", 0.375, 0.375, 0.1207], ["Si", 0.125, 0.625, 0.1207], ["Si", 0.375, 0.875, 0.1207], ["Si", 0.625, 0.125, 0.1207], ["Si", 0.875, 0.375, 0.1207], ["Si", 0.625, 0.625, 0.1207], ["Si", 0.875, 0.875, 0.1207], ["Si", 0.9932, 0.0036, 0.0828], ["Si", 0.2553, 0.2486, 0.0781], ["Si", 0.9996, 0.4982, 0.0785], ["Si", 0.2535, 0.7492, 0.0814], ["Si", 0.5021, 0.995, 0.0779], ["Si", 0.7393, 0.2619, 0.0806], ["Si", 0.4987, 0.4961, 0.0776], ["Si", 0.7536, 0.7493, 0.0795], ["Si", 0.1335, 0.3791, 0.0378], ["Si", 0.3779, 0.1184, 0.035], ["Si", 0.1153, 0.8702, 0.0458], ["Si", 0.3778, 0.6307, 0.0387], ["Si", 0.6179, 0.3698, 0.0323], ["Si", 0.8704, 0.1383, 0.0456], ["Si", 0.6389, 0.8757, 0.0369], ["Si", 0.8711, 0.6222, 0.0369], ["Si", 0.0075, 0.2382, 0.0036], ["Si", 0.2066, 0.0131, 0.005], ["Si", 0.0218, 0.732, 0.0005], ["Si", 0.2351, 0.5301, 0.9964], ["Si", 0.524, 0.2074, 0.9886], ["Si", 0.7565, 0.0273, 0.0004], ["Si", 0.5242, 0.7351, 0.998], ["Si", 0.7273, 0.5214, 0.9937], ["O", 0.3701, 0.0187, 0.7533], ["O", 0.6401, 0.1078, 0.9812], ["Al", 0.8571, 0.3534, 0.9266], ["O", 0.9966, 0.8093, 0.7684], ["Al", 0.2697, 0.1133, 0.5609], ["Al", 0.2774, 0.4866, 0.8367], ["Ba", 0.4583, 0.609, 0.9067], ["O", 0.29, 0.4894, 0.9548], ["O", 0.7039, 0.453, 0.63], ["O", 0.1985, 0.4233, 0.7119], ["Al", 0.0238, 0.965, 0.9539], ["Al", 0.0983, 0.031, 0.8597], ["O", 0.5363, 0.2537, 0.6182], ["Al", 0.965, 0.4112, 0.8395], ["Ba", 0.7516, 0.428, 0.7658], ["O", 0.8511, 0.6652, 0.6455], ["Al", 0.0244, 0.0299, 0.5961], ["Ba", 0.2043, 0.3, 0.9156], ["O", 0.1216, 0.4389, 0.8303], ["Al", 0.3034, 0.0444, 0.7061], ["O", 0.6081, 0.3305, 0.7013], ["Ba", 0.7805, 0.0854, 0.499], ["Ba", 0.1352, 0.8449, 0.5099], ["O", 0.7545, 0.2577, 0.9036], ["Ba", 0.9724, 0.2395, 0.6968], ["Ba", 0.4336, 0.502, 0.7261], ["O", 0.6766, 0.8605, 0.7155], ["O", 0.638, 0.1257, 0.4159], ["O", 0.1487, 0.1394, 0.5963], ["Al", 0.44, 0.7596, 0.5317], ["Al", 0.9009, 0.3598, 0.4745], ["O", 0.3352, 0.458, 0.7894], ["O", 0.5994, 0.4825, 0.4801], ["O", 0.7169, 0.1903, 0.8076], ["O", 0.8593, 0.4953, 0.6988], ["O", 0.7901, 0.2797, 0.4454], ["O", 0.0905, 0.6558, 0.6853], ["Ba", 0.1074, 0.6047, 0.7669], ["Al", 0.6219, 0.7884, 0.761], ["O", 0.4627, 0.7903, 0.9589], ["O", 0.2407, 0.6384, 0.8536], ["O", 0.974, 0.4673, 0.4452], ["Al", 0.8001, 0.0772, 0.6188], ["O", 0.0304, 0.0166, 0.9056], ["Al", 0.5351, 0.9018, 0.5999], ["O", 0.2764, 0.7698, 0.7827], ["O", 0.2688, 0.8861, 0.7003], ["O", 0.5858, 0.8962, 0.7957], ["O", 0.0938, 0.1143, 0.9902], ["O", 0.1953, 0.9444, 0.962], ["O", 0.5756, 0.9986, 0.8734], ["O", 0.6434, 0.0165, 0.6177], ["O", 0.6181, 0.6228, 0.9819], ["O", 0.1937, 0.0827, 0.5162], ["O", 0.4142, 0.0225, 0.5928], ["Ba", 0.2725, 0.2802, 0.6466], ["Ba", 0.7932, 0.0309, 0.8908], ["Al", 0.4125, 0.849, 0.4641], ["O", 0.3605, 0.8853, 0.5117], ["Ba", 0.9103, 0.3541, 0.5852], ["O", 0.0562, 0.4613, 0.6414], ["Ba", 0.0275, 0.654, 0.8961], ["O", 0.6276, 0.2317, 0.5301], ["Al", 0.6567, 0.3165, 0.6529], ["O", 0.7867, 0.4788, 0.9521], ["O", 0.5592, 0.7985, 0.5634], ["O", 0.0925, 0.8956, 0.5802], ["O", 0.5019, 0.7231, 0.4837], ["O", 0.3995, 0.8314, 0.8587], ["O", 0.4244, 0.0999, 0.675], ["Al", 0.9844, 0.8708, 0.8142], ["O", 0.4954, 0.8257, 0.6435], ["O", 0.1859, 0.1494, 0.7028], ["Al", 0.1793, 0.5229, 0.673], ["O", 0.457, 0.2236, 0.9466], ["O", 0.1305, 0.8756, 0.8425], ["O", 0.8185, 0.4071, 0.5172], ["O", 0.3804, 0.395, 0.4168], ["Al", 0.6583, 0.3933, 0.5174], ["Ba", 0.2103, 0.2423, 0.7853], ["Ba", 0.5596, 0.2488, 0.868], ["O", 0.9366, 0.0212, 0.6417], ["Ba", 0.6083, 0.094, 0.7474], ["O", 0.8812, 0.8841, 0.4202], ["O", 0.9941, 0.2428, 0.493], ["O", 0.3411, 0.6477, 0.5484], ["Ba", 0.505, 0.587, 0.6074], ["O", 0.7063, 0.6654, 0.7791], ["O", 0.8833, 0.7866, 0.8437], ["Al", 0.3454, 0.8564, 0.7468], ["O", 0.3668, 0.4117, 0.8718], ["O", 0.6077, 0.6272, 0.6815], ["O", 0.8606, 0.9992, 0.9667], ["Ba", 0.917, 0.8769, 0.7052], ["O", 0.2107, 0.1388, 0.8552], ["O", 0.2877, 0.7891, 0.4387], ["Al", 0.5014, 0.1002, 0.6314], ["O", 0.3174, 0.5494, 0.6502], ["Al", 0.7696, 0.6785, 0.8288], ["Al", 0.5146, 0.2762, 0.5653], ["Ba", 0.3541, 0.4627, 0.5014], ["O", 0.1204, 0.6262, 0.9857], ["O", 0.9599, 0.2885, 0.9618], ["O", 0.8692, 0.1071, 0.7456], ["Ba", 0.3999, 0.9816, 0.9219], ["O", 0.9662, 0.4075, 0.8916], ["O", 0.4909, 0.9643, 0.4418], ["O", 0.359, 0.2478, 0.5577], ["O", 0.9449, 0.2989, 0.8009], ["Al", 0.87, 0.1537, 0.7955], ["O", 0.9643, 0.0377, 0.8237], ["O", 0.5378, 0.6013, 0.4149], ["Ba", 0.2355, 0.794, 0.6327], ["O", 0.1291, 0.6269, 0.4171], ["O", 0.8594, 0.5355, 0.8285], ["O", 0.8807, 0.0901, 0.5726], ["Al", 0.7435, 0.5622, 0.6662], ["O", 0.4756, 0.7612, 0.7329], ["O", 0.6389, 0.7238, 0.857], ["O", 0.9904, 0.8018, 0.9588], ["O", 0.5434, 0.4311, 0.5538], ["O", 0.7817, 0.2202, 0.6412], ["O", 0.0486, 0.034, 0.4475], ["Al", 0.9639, 0.5745, 0.6664], ["Al", 0.5639, 0.7803, 0.6878], ["Al", 0.6093, 0.6272, 0.4595], ["O", 0.2225, 0.2428, 0.4478], ["Al", 0.1187, 0.1553, 0.4767], ["O", 0.7367, 0.7166, 0.4477], ["Al", 0.2689, 0.7848, 0.8338], ["Al", 0.5548, 0.8634, 0.8458]]}, "structure_after_r2scan": {"lattice_angstrom": [[10.88, 0.0, 0.0], [0.0, 10.88, 0.0], [0.0, 0.0, 33.794]], "sites_fractional": [["Si", 0.985, 0.984, 0.4059], ["Si", 0.2769, 0.2814, 0.4052], ["Si", 0.0248, 0.5234, 0.405], ["Si", 0.229, 0.7277, 0.3998], ["Si", 0.5333, 0.0236, 0.4027], ["Si", 0.7354, 0.2337, 0.4031], ["Si", 0.4729, 0.4882, 0.392], ["Si", 0.7806, 0.7741, 0.4062], ["Si", 0.1272, 0.3772, 0.3646], ["Si", 0.3799, 0.1298, 0.3661], ["Si", 0.1224, 0.8769, 0.3637], ["Si", 0.3616, 0.6252, 0.3556], ["Si", 0.627, 0.3729, 0.3621], ["Si", 0.8786, 0.1256, 0.3642], ["Si", 0.6326, 0.8738, 0.3643], ["Si", 0.8806, 0.6291, 0.365], ["Si", 0.0021, 0.2511, 0.3234], ["Si", 0.2524, 0.0031, 0.3242], ["Si", 0.0006, 0.7514, 0.322], ["Si", 0.2416, 0.4951, 0.3192], ["Si", 0.5007, 0.249, 0.3219], ["Si", 0.7529, 0.0005, 0.3224], ["Si", 0.5021, 0.7526, 0.3223], ["Si", 0.7532, 0.5029, 0.3235], ["Si", 0.125, 0.125, 0.2817], ["Si", 0.375, 0.375, 0.2817], ["Si", 0.125, 0.625, 0.2817], ["Si", 0.375, 0.875, 0.2817], ["Si", 0.625, 0.125, 0.2817], ["Si", 0.875, 0.375, 0.2817], ["Si", 0.625, 0.625, 0.2817], ["Si", 0.875, 0.875, 0.2817], ["Si", 0.0, 0.0, 0.2415], ["Si", 0.25, 0.25, 0.2415], ["Si", 0.0, 0.5, 0.2415], ["Si", 0.25, 0.75, 0.2415], ["Si", 0.5, 0.0, 0.2415], ["Si", 0.75, 0.25, 0.2415], ["Si", 0.5, 0.5, 0.2415], ["Si", 0.75, 0.75, 0.2415], ["Si", 0.125, 0.375, 0.2012], ["Si", 0.375, 0.125, 0.2012], ["Si", 0.125, 0.875, 0.2012], ["Si", 0.375, 0.625, 0.2012], ["Si", 0.625, 0.375, 0.2012], ["Si", 0.875, 0.125, 0.2012], ["Si", 0.625, 0.875, 0.2012], ["Si", 0.875, 0.625, 0.2012], ["Si", 0.0, 0.25, 0.161], ["Si", 0.25, 0.0, 0.161], ["Si", 0.0, 0.75, 0.161], ["Si", 0.25, 0.5, 0.161], ["Si", 0.5, 0.25, 0.161], ["Si", 0.75, 0.0, 0.161], ["Si", 0.5, 0.75, 0.161], ["Si", 0.75, 0.5, 0.161], ["Si", 0.125, 0.125, 0.1207], ["Si", 0.375, 0.375, 0.1207], ["Si", 0.125, 0.625, 0.1207], ["Si", 0.375, 0.875, 0.1207], ["Si", 0.625, 0.125, 0.1207], ["Si", 0.875, 0.375, 0.1207], ["Si", 0.625, 0.625, 0.1207], ["Si", 0.875, 0.875, 0.1207], ["Si", 0.9941, 0.0028, 0.0833], ["Si", 0.2544, 0.2491, 0.0785], ["Si", 0.0001, 0.4981, 0.0788], ["Si", 0.2547, 0.7476, 0.0819], ["Si", 0.5022, 0.9952, 0.0783], ["Si", 0.7392, 0.2614, 0.0811], ["Si", 0.4992, 0.4955, 0.0778], ["Si", 0.7531, 0.7496, 0.0801], ["Si", 0.1323, 0.3778, 0.0378], ["Si", 0.3777, 0.1196, 0.0359], ["Si", 0.1179, 0.8707, 0.0469], ["Si", 0.3777, 0.6291, 0.0392], ["Si", 0.6195, 0.3699, 0.0326], ["Si", 0.8699, 0.1368, 0.0468], ["Si", 0.6384, 0.8759, 0.0375], ["Si", 0.8723, 0.6241, 0.0381], ["Si", 0.0052, 0.2355, 0.0046], ["Si", 0.2088, 0.0125, 0.0059], ["Si", 0.0228, 0.735, 0.0023], ["Si", 0.234, 0.53, 0.9973], ["Si", 0.524, 0.2082, 0.9902], ["Si", 0.7565, 0.0273, 0.0016], ["Si", 0.5251, 0.7333, 0.9995], ["Si", 0.7305, 0.522, 0.9955], ["O", 0.3721, 0.0143, 0.7528], ["O", 0.6397, 0.1078, 0.9825], ["Al", 0.8578, 0.3554, 0.9277], ["O", 0.9957, 0.8066, 0.7703], ["Al", 0.2685, 0.1009, 0.5603], ["Al", 0.2806, 0.4829, 0.838], ["Ba", 0.4631, 0.6064, 0.9078], ["O", 0.2854, 0.4918, 0.9548], ["O", 0.7024, 0.4453, 0.6305], ["O", 0.1952, 0.4178, 0.7163], ["Al", 0.0253, 0.9687, 0.9552], ["Al", 0.1004, 0.0309, 0.8607], ["O", 0.539, 0.243, 0.6179], ["Al", 0.9683, 0.4092, 0.8411], ["Ba", 0.7551, 0.4209, 0.7673], ["O", 0.8509, 0.6575, 0.6475], ["Al", 0.0252, 0.0159, 0.5951], ["Ba", 0.2066, 0.2972, 0.9173], ["O", 0.1247, 0.4352, 0.8308], ["Al", 0.3046, 0.0382, 0.7056], ["O", 0.6139, 0.3169, 0.701], ["Ba", 0.775, 0.0761, 0.4944], ["Ba", 0.1268, 0.843, 0.5063], ["O", 0.751, 0.2657, 0.9038], ["Ba", 0.9707, 0.2305, 0.6948], ["Ba", 0.4351, 0.49, 0.7266], ["O", 0.6788, 0.8513, 0.7164], ["O", 0.6384, 0.1246, 0.418], ["O", 0.146, 0.1305, 0.5956], ["Al", 0.4341, 0.7478, 0.5325], ["Al", 0.9018, 0.3586, 0.4748], ["O", 0.3429, 0.4497, 0.7914], ["O", 0.6044, 0.4813, 0.4822], ["O", 0.7164, 0.1883, 0.8071], ["O", 0.8598, 0.4831, 0.699], ["O", 0.793, 0.2764, 0.4457], ["O", 0.0894, 0.6446, 0.6861], ["Ba", 0.1085, 0.6025, 0.7687], ["Al", 0.6232, 0.7814, 0.7621], ["O", 0.4644, 0.7871, 0.9599], ["O", 0.2413, 0.6356, 0.8539], ["O", 0.9734, 0.4702, 0.4466], ["Al", 0.8005, 0.064, 0.6173], ["O", 0.0329, 0.0215, 0.9069], ["Al", 0.5327, 0.8896, 0.6009], ["O", 0.2771, 0.7692, 0.7839], ["O", 0.2682, 0.8792, 0.7009], ["O", 0.5889, 0.8905, 0.7967], ["O", 0.0904, 0.1096, 0.9919], ["O", 0.2003, 0.9468, 0.9625], ["O", 0.5811, 0.9922, 0.875], ["O", 0.6434, 0.0041, 0.6177], ["O", 0.6204, 0.6219, 0.9837], ["O", 0.1898, 0.0765, 0.5158], ["O", 0.4131, 0.0099, 0.5942], ["Ba", 0.2747, 0.2725, 0.645], ["Ba", 0.7959, 0.0383, 0.8923], ["Al", 0.4126, 0.8467, 0.4656], ["O", 0.3544, 0.8752, 0.5135], ["Ba", 0.9338, 0.3233, 0.5792], ["O", 0.0586, 0.4467, 0.6433], ["Ba", 0.03, 0.6519, 0.8989], ["O", 0.6322, 0.2247, 0.5299], ["Al", 0.6609, 0.3059, 0.6519], ["O", 0.7933, 0.4813, 0.9541], ["O", 0.5521, 0.7833, 0.5652], ["O", 0.0991, 0.8846, 0.5793], ["O", 0.5035, 0.7218, 0.4852], ["O", 0.4023, 0.8273, 0.8601], ["O", 0.4263, 0.0932, 0.6749], ["Al", 0.9852, 0.8684, 0.8162], ["O", 0.4953, 0.8144, 0.645], ["O", 0.1878, 0.1444, 0.7014], ["Al", 0.1787, 0.5107, 0.6757], ["O", 0.4572, 0.2224, 0.9478], ["O", 0.1321, 0.8744, 0.8443], ["O", 0.8215, 0.4034, 0.5184], ["O", 0.3796, 0.3916, 0.4174], ["Al", 0.6616, 0.3885, 0.5188], ["Ba", 0.2046, 0.2425, 0.7847], ["Ba", 0.5541, 0.2456, 0.8686], ["O", 0.9364, 0.007, 0.6406], ["Ba", 0.6117, 0.0863, 0.7468], ["O", 0.8775, 0.885, 0.4215], ["O", 0.9986, 0.2465, 0.4954], ["O", 0.3404, 0.631, 0.5488], ["Ba", 0.5036, 0.5747, 0.608], ["O", 0.709, 0.6594, 0.7804], ["O", 0.8858, 0.7829, 0.8458], ["Al", 0.3467, 0.8521, 0.7472], ["O", 0.3682, 0.4099, 0.8739], ["O", 0.6086, 0.6169, 0.6835], ["O", 0.8596, 0.9996, 0.9675], ["Ba", 0.9201, 0.866, 0.7054], ["O", 0.2112, 0.14, 0.8551], ["O", 0.2879, 0.7898, 0.4394], ["Al", 0.5029, 0.0902, 0.6311], ["O", 0.3184, 0.5339, 0.6532], ["Al", 0.7729, 0.6747, 0.8298], ["Al", 0.5167, 0.265, 0.5649], ["Ba", 0.3615, 0.4512, 0.4995], ["O", 0.1194, 0.6274, 0.9877], ["O", 0.9564, 0.2821, 0.9624], ["O", 0.8726, 0.1044, 0.7465], ["Ba", 0.406, 0.9788, 0.9239], ["O", 0.9702, 0.4072, 0.8933], ["O", 0.4924, 0.9643, 0.4445], ["O", 0.3608, 0.2337, 0.5585], ["O", 0.9455, 0.2949, 0.8035], ["Al", 0.8708, 0.1505, 0.7963], ["O", 0.9642, 0.0355, 0.8253], ["O", 0.5275, 0.5968, 0.4185], ["Ba", 0.2353, 0.7828, 0.6328], ["O", 0.1298, 0.6269, 0.4185], ["O", 0.8646, 0.5332, 0.8294], ["O", 0.8826, 0.0743, 0.5711], ["Al", 0.7432, 0.552, 0.6669], ["O", 0.4764, 0.7546, 0.734], ["O", 0.6411, 0.7179, 0.8579], ["O", 0.9938, 0.8053, 0.9604], ["O", 0.5425, 0.4203, 0.5544], ["O", 0.7848, 0.2087, 0.6391], ["O", 0.0417, 0.0346, 0.4484], ["Al", 0.9638, 0.5625, 0.6662], ["Al", 0.5655, 0.7704, 0.6889], ["Al", 0.6094, 0.6249, 0.4606], ["O", 0.2229, 0.2399, 0.4483], ["Al", 0.1174, 0.154, 0.4767], ["O", 0.7364, 0.7139, 0.4478], ["Al", 0.2708, 0.7832, 0.8351], ["Al", 0.5582, 0.8582, 0.847]]}, "definitions": "The barrier for holes is the channel's valence edge less the insulator's, and that for electrons is the insulator's conduction edge less the channel's. By our own rule, the glass's valence edge passes over one filled level for every 20 anions, which in oxides usually puts it 0.2 to 0.7 eV under the highest, and with nitrogen can put it further. Its conduction edge passes over up to as many empty levels that are spread over fewer than ten atoms.", "run_times": ["r²SCAN and HSE06 on the channel's crystal in our DFT code (8 atoms): 26 s on 16 vCPUs (Intel Xeon).", "melt, quench and vibrations of the glass with PET-MAD, 6 runs (108 atoms): 1,023 to 2,710 s each on 4 vCPUs (AMD EPYC, Intel Xeon).", "r²SCAN relaxation of the glass in our DFT code, 6 runs (108 atoms): 114 to 522 s each on 16 vCPUs (AMD EPYC, Intel Xeon).", "levels of the glass in our DFT code, once with HSE06 and twice with dielectric-dependent PBE0, 6 runs (108 atoms): 257 to 480 s each on 16 vCPUs (Intel Xeon).", "melt and quench of the insulator on the channel with PET-MAD, 10 runs (219 atoms): 889 to 1,910 s each on 16 vCPUs (AMD EPYC, Intel Xeon).", "r²SCAN relaxation of the stack in our DFT code, 10 runs (219 atoms): 110 to 265 s each on 16 vCPUs (AMD EPYC, Intel Xeon)."]}